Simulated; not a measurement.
{"formula": "CsNiHfS3", "space_group": "P-1", "property": "relaxed structure and formation energy", "method": {"name": "r²SCAN", "program": "dft", "known_error": "On compounds other than oxides and halides in our tests, it missed measured formation enthalpies by 0.06 eV per atom and volumes by 1.6% on average. Its competing phases and elements may have used any of our builds. Put on one zero, their energies agreed within 0.13 meV per atom in nine of ten, but about one magnetic run in fifty ended in another state."}, "notes": ["A learned potential took the relaxation's first steps, and DFT finished it. No distortion of lower symmetry was looked for, except any that an order of spins or orbitals brings, so the crystal may be unstable against one.", "The values with spin–orbit coupling rest on a further run, with no atom moved and the spins started along c. All the others leave it out.", "The hull is built from a list of measured and predicted phases of these elements, in the same method. Most of those were relaxed by a learned potential and then loosely by DFT, which in a few left the potential's cell as it was.", "In our tests the cohesive energies of 22 transition metals missed by 0.4 eV per atom on average, and a compound carries its elements' errors in proportion.", "A label such as S1 counts that element's sites, in the structure's order.", "Its gap is called direct or indirect in the zone of the magnetic cell, which is twice as large as the crystal's primitive cell and folds its bands.", "r²SCAN's large moments can open a gap in a chalcogenide or pnictide of Fe, Co or Ni that is really a metal, as FeSe is, though a real gap may also be over twice as wide.", "r²SCAN can choose the wrong magnetic order, or give one to a crystal that really has none."], "values": {"formation_energy_eV_per_atom": -1.455, "energy_above_hull_meV_per_atom": 0, "cohesive_energy_eV_per_atom": 4.88, "band_gap_eV": 0.53, "gap_is_direct": false, "least_direct_gap_eV": 0.66, "density_g_per_cm3": 5.29, "volume_Å3_per_atom": 24.38, "magnetic_order": "antiferromagnetic", "kind_of_order_is_decided_in_this_method": true, "net_moment_μB_per_formula_unit": 0.0, "formation_energy_with_spin_orbit_eV_per_atom": -1.453, "band_gap_with_spin_orbit_eV": 0.52, "dimensions_of_bonding": 3, "is_polar": false, "nearest_neighbours_Å": {"Ni–S": 2.27, "Hf–S": 2.48, "Cs–S": 3.47}, "neighbours": {"Cs": "7 S at 3.47 to 3.58 Å", "Ni": "4 S at 2.27 to 2.34 Å, 2 Ni at 2.38 and 2.71 Å and 2 Hf at 2.95 and 3.10 Å [NiS₄ tetrahedron, angles 105 to 118°]", "Hf": "6 S at 2.48 to 2.63 Å and 2 Ni at 2.95 and 3.10 Å [HfS₆ octahedron, angles 82 to 97°]", "S1": "1 Ni at 2.32 Å, 2 Hf at 2.54 Å and 3 Cs (1 at 3.50, 1 at 3.53 and 1 at 3.58 Å)", "S2": "3 Hf (1 at 2.58, 1 at 2.61 and 1 at 2.63 Å) and 2 Cs at 3.47 Å", "S3": "3 Ni (1 at 2.27, 1 at 2.33 and 1 at 2.34 Å), 1 Hf at 2.48 Å and 2 Cs at 3.47 and 3.50 Å"}, "shortest_distances_of_other_pairs_Å": {"Cs–Cs": 3.73, "Hf–Hf": 3.73}, "lowest_mixture_of_other_formulas": [{"formula": "Cs2HfS3", "space_group": "Cmcm", "share_of_atoms": 0.429, "formation_energy_eV_per_atom": -1.77, "structure_is_by_analogy": true}, {"formula": "CsHf4S8", "space_group": "R-3m", "share_of_atoms": 0.309, "formation_energy_eV_per_atom": -1.852, "structure_is_from": "Alexandria"}, {"formula": "Ni3S2", "space_group": "R32", "share_of_atoms": 0.238, "formation_energy_eV_per_atom": -0.432, "structure_is_from": "the Materials Project"}, {"formula": "Ni", "share_of_atoms": 0.024}], "energy_above_that_mixture_meV_per_atom": -20}, "structure": {"cell": {"a": 3.727, "b": 9.114, "c": 9.594, "alpha": 63.87, "beta": 89.81, "gamma": 89.65}, "sites": [["Cs", "2i", 0.2431, 0.2706, 0.2556], ["Ni", "2i", 0.2199, 0.42, 0.5921], ["Hf", "2i", 0.2461, 0.8139, 0.1622], ["S", "2i", 0.2519, 0.3689, 0.8513], ["S", "2i", 0.2526, 0.9798, 0.8577], ["S", "2i", 0.2678, 0.7037, 0.4494]], "relaxed_in": "r²SCAN", "before_relaxation": {"source": "a calculated one from the Alexandria database", "space_group": "P2_1/m", "cell": {"a": 9.138, "b": 3.734, "c": 9.618, "beta": 116.55}, "sites": [["Cs", "2e", 0.2288, 0.25, 0.2546], ["Ni", "2e", 0.0857, 0.25, 0.594], ["Hf", "2e", 0.6878, 0.25, 0.1613], ["S", "2e", 0.1312, 0.25, 0.8531], ["S", "2e", 0.5186, 0.25, 0.8557], ["S", "2e", 0.8041, 0.25, 0.4529]]}}, "notes_on_the_results": {"notes": ["The crystal's relaxation began in space group P2_1/m with 12 atoms in the primitive cell, and didn't keep that symmetry.", "Through its 4 S, Ni shares edges with 2 Ni and 2 Hf, and corners with 2 Ni (Ni–S–Ni 108°) and 1 Hf. Through its 6 S, Hf shares edges with 2 Ni and 4 Hf, and a corner with 1 Ni. That count leaves out Cs.", "The formation energy is relative to bcc Cs, ferromagnetic fcc Ni, hcp Hf and orthorhombic S₈.", "No other structure of this formula was found to lie lower.", "Against the structure on which the magnetic orders were first compared, the lowest one's relaxation shifts atoms by up to 0.11 Å."]}, "run_times": {"relaxation_and_ground_state": ["The learned potential PET-OMat, first guess at the structure, which DFT may not use (12 atoms): 7 s on 4 vCPUs (AMD EPYC).", "r²SCAN single point, 2 runs (12 atoms): 16 s (120 k-points, light settings) and 19 s (36 k-points, spin-polarised) on 4 vCPUs (AMD EPYC).", "r²SCAN single point, 18 runs (spin-polarised): from 7 s (12 atoms, 120 k-points, light settings) to 74 s (48 atoms, 32 k-points, light settings) on 16 vCPUs (AMD EPYC), summing to 8.5 min.", "r²SCAN relaxation, 4 runs (spin-polarised): from 48 s (12 atoms, 144 k-points, 9 steps) to 2.6 min (24 atoms, 72 k-points, 8 steps) on 16 vCPUs, summing to 5.1 min.", "r²SCAN single point with band energies, 4 runs (24 atoms, spin-polarised): from 23 s (24 k-points, bands at 14 k-points) to 1.7 min (72 k-points, bands at 143 k-points) on 16 vCPUs (AMD EPYC), summing to 3.4 min.", "r²SCAN+SOC single point with band energies (24 atoms, 24 k-points, bands at 14 k-points): 70 s on 16 vCPUs (AMD EPYC).", "Together these used 4.9 vCPU-hours."]}}